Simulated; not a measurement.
{"formula": "Co2ZrAl", "space_group": "Fm-3m", "property": "altermagnetism and spin splitting", "method": {"name": "r²SCAN", "program": "dft", "known_error": "Its classing of a given order agreed with a second analysis for all 137 antiferromagnets in our tests, so it is as sure as the calculated order and structure."}, "notes": ["The remaining notes are on the crystal's structure and ground state.", "r²SCAN can give a metal moments that are too large, or that the real one lacks, and can choose the wrong order."], "caution": "The crystal's structure or ground state is in some doubt; see the notes after the results.", "values": {"is_altermagnet": false, "largest_spin_moment_within_a_sphere_μB": 1.26}, "structure": {"cell": {"a": 6.08}, "sites": [["Co", "8c", 0.25, 0.25, 0.25], ["Zr", "4a", 0, 0, 0], ["Al", "4b", 0.5, 0.5, 0.5]], "relaxed_in": "r²SCAN", "starting_structure": "a calculated one from the Materials Project"}, "ground_state": {"method": "r²SCAN", "program": "dft", "energy_above_hull_meV_per_atom": 0, "magnetic_order": "antiferromagnetic"}, "notes_on_the_results": {"notes": ["In the calculated order, spins are opposed in 1/3 of the Co–Co pairs at 3.04 Å and in 2/3 at 4.30 Å. The real crystal's pattern can be another.", "It isn't an altermagnet, since a translation takes one spin's atoms to the other's, which makes the two spins' bands the same at every k-point. None of the orders that were searched is one.", "The remaining notes are on the crystal's structure and ground state.", "In its magnetic order, a distortion strains the crystal by up to 2.1%, which is averaged out in the structure that is given."]}}